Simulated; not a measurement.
{"formula": "CuPO3", "space_group": "R-3", "property": "elastic stiffness", "method": {"name": "r²SCAN, from the stresses under small strains with the atoms relaxed, at 0 K", "program": "dft", "known_error": "In our tests of r²SCAN on semiconductors and insulators without moments, the bulk modulus was typically 6% from the measured one (167 crystals), and the shear modulus 4%, mostly too high (57)."}, "notes": ["The remaining notes are on the crystal's structure and ground state.", "r²SCAN binds monovalent Cu in oxides too weakly against divalent Cu and the metal, by about 0.1 eV for each Cu atom in our test against measurement. So it makes Cu₂O unstable against CuO and Cu, though the real one is stable.", "r²SCAN puts Cu's and Ag's filled d levels too high, so such a compound's gap is typically 0.8 to 1.5 eV too narrow, and can close."], "caution": "Some of these results are doubtful; see the notes after them.", "structure": {"cell": {"a": 16.669, "c": 5.745}, "sites": [["Cu", "18f", -0.0236, 0.3872, -0.0188], ["P", "18f", 0.0514, 0.2005, -0.0112], ["O", "18f", 0.0406, 0.2406, 0.7676], ["O", "18f", 0.0423, 0.8881, 0.9282], ["O", "18f", 0.0919, 0.2614, 0.1968]], "relaxed_in": "r²SCAN", "starting_structure": "a calculated one from the Materials Project"}, "values": {"bulk_modulus_GPa": null, "shear_modulus_GPa": null, "young_modulus_GPa": null, "poisson_ratio": null, "elastically_stable": null, "elastic_constants_GPa": null, "density_g_per_cm3": 3.08}, "ground_state": {"method": "r²SCAN", "program": "dft", "energy_above_hull_meV_per_atom": 73, "magnetic_order": "none"}, "notes_on_the_results": {"notes": ["A strain of about 1% moves atoms by up to 0.85 Å, too far for the stresses to be taken as linear in it, so there are no reliable elastic constants. The crystal is very soft along that motion, or unstable. Atoms of the site O2, counting that element's sites in the structure's order, move furthest, one of them roughly along [11−2], under the strain ε₁ = −0.3%, ε₂ = −0.7%, ε₆ = +0.9% (x along a and y in the plane of a and b).", "A linear fit to the stresses all the same gives, in GPa, C₁₁ = 3.5, C₁₂ = 53.8, C₁₃ = 9.9, C₃₃ = 10.8, C₄₄ = −5.7, C₁₄ = 12.2, C₁₅ = −7.1 (atoms relaxed under strains of about 1%, x along a and y in the plane of a and b). By those the crystal would be mechanically unstable, but such a fit can't show that it is. These numbers may be far off, and don't count as results.", "The remaining notes are on the crystal's structure and ground state.", "The crystal's relaxation moved far from the starting structure."]}, "run_times": {"this_property": ["r²SCAN relaxation in a fixed cell for the elastic constants, 4 runs (30 atoms, 54 k-points): from 5.4 min to 42 min (both of those: 18 steps) on 4 vCPUs, summing to 66 min."]}}